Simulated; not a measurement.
{"formula": "LaAs3", "space_group": "C2/m", "property": "relaxed structure and formation energy", "method": {"name": "r²SCAN", "program": "dft", "known_error": "On compounds other than oxides and halides in our tests, it missed measured formation enthalpies by 0.06 eV per atom and volumes by 1.6% on average. Its competing phases and elements may have used any of our builds. Put on one zero, their energies agreed within 0.13 meV per atom in nine of ten, but about one magnetic run in fifty ended in another state."}, "notes": ["A learned potential took the relaxation's first steps, and DFT finished it. No distortion of lower symmetry was looked for, except any that an order of spins or orbitals brings, so the crystal may be unstable against one.", "The hull is built from a list of measured and predicted phases of these elements, in the same method. Most of those were relaxed by a learned potential and then loosely by DFT, which in a few left the potential's cell as it was.", "The states at the Fermi level are averaged over about 0.1 eV.", "A label such as As1 counts that element's sites, in the structure's order."], "values": {"formation_energy_eV_per_atom": -0.836, "energy_above_hull_meV_per_atom": 92, "cohesive_energy_eV_per_atom": 3.97, "band_gap_eV": 0.0, "states_at_fermi_level_per_eV_per_atom": 0.31, "unenhanced_sommerfeld_coefficient_mJ_per_K2_per_mol_of_atoms": 0.74, "density_g_per_cm3": 6.36, "volume_Å3_per_atom": 23.72, "magnetic_order": "none", "dimensions_of_bonding": 3, "is_polar": false, "nearest_neighbours_Å": {"As–As": 2.5, "La–As": 3.1}, "neighbours": {"La": "10 As at 3.10 to 3.40 Å and 1 La at 3.93 Å [2 more As at 4.10 Å]", "As1": "3 As (1 at 2.50 and 2 at 2.53 Å) and 2 La at 3.23 and 3.40 Å", "As2": "2 As at 2.53 and 2.71 Å (96° apart) and 4 La at 3.10 to 3.32 Å"}, "lowest_mixture_of_other_formulas": [{"formula": "LaAs2", "space_group": "P2_1/c", "share_of_atoms": 0.75, "formation_energy_eV_per_atom": -1.237, "structure_is_from": "the Materials Project"}, {"formula": "As", "share_of_atoms": 0.25}], "energy_above_that_mixture_meV_per_atom": 92}, "structure": {"cell": {"a": 9.478, "b": 7.646, "c": 5.584, "beta": 110.29}, "sites": [["La", "4i", 0.1699, 0, 0.3256], ["As", "4i", 0.4957, 0, 0.7741], ["As", "8j", 0.1309, 0.2127, 0.7877]], "relaxed_in": "r²SCAN", "before_relaxation": {"source": "a calculated one from the Alexandria database", "space_group": "C2/m", "cell": {"a": 9.475, "b": 7.688, "c": 5.582, "beta": 110.53}, "sites": [["La", "4i", 0.1715, 0, 0.3231], ["As", "4i", 0.4948, 0, 0.7702], ["As", "8j", 0.1321, 0.2086, 0.7877]]}}, "notes_on_the_results": {"notes": ["Through its 10 As, La shares faces with 2 La, edges with 7 La, and corners with 4 La.", "The formation energy is relative to double hcp La and black As (not its usual form).", "Another structure of this formula, one from the Materials Project in space group P6_3/mmc, lies 117 meV per atom above the crystal.", "No moments survive from a start with parallel spins."]}, "run_times": {"relaxation_and_ground_state": ["The learned potential PET-MAD, first guess at the structure, which DFT may not use (8 atoms): 17 s on 4 vCPUs (AMD EPYC).", "r²SCAN single point, 3 runs (8 atoms): from 12 s (175 k-points, light settings) to 26 s (175 k-points, spin-polarised, light settings) on 4 vCPUs (Intel Xeon), summing to 53 s.", "r²SCAN single point (8 atoms, 490 k-points): 13 s on 16 vCPUs (Intel Xeon).", "r²SCAN relaxation (8 atoms, 196 k-points, 8 steps): 23 s on 16 vCPUs (Intel Xeon).", "r²SCAN single point with band energies (8 atoms, 252 k-points, bands at 318 k-points): 18 s on 16 vCPUs (Intel Xeon).", "Together these used 19 vCPU-minutes."]}}